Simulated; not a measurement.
{"property": "binding of a point defect to a dislocation", "host": "SiC", "host_structure": "4H", "dislocation": "basal 90° Shockley partial", "burgers_vector": "1/3⟨1-100⟩, 1.78 Å long", "line": "⟨11-20⟩", "glide_plane": "(0001)", "core": "C core", "form": "glide set, with the double-period reconstruction", "defect": "Al in place of Si", "series": ["Substitutes for Si, and its vacancy, at the basal 90° Shockley partial (C core; double period) in 4H-SiC, by defect", "Al in place of Si at the dislocations of 4H-SiC, by dislocation"], "definition": "The defect's energy in the perfect crystal less that at its best place found at the core, each over the same cell without it, so that a positive value means attraction. The defect is defined by the atoms added and removed, and may take any shape. The main value has the Fermi level at the middle of each method's own gap, and on each side the charge that HSE06 makes stable there, among those found. The cores' own bands keep their filling.", "cell": "A periodic cell of 896 atoms, 12.3 Å long along the line, has two straight dislocations of opposite sign, joined by a ribbon of single Shockley stacking fault. Each lies 19 Å from the nearest other, and the cell was strained to cancel its mean stress, except along the line. The two cores are chemically unlike. One dislocation takes the defect.", "method": "Plane-wave PAW DFT in our DFT code, at 0 K, with no vibrations or spin–orbit coupling. Every run has a cutoff of 330 eV (the middle of its fade, and below the program's default for many elements) and Gaussian smearing of 0.01 eV. r²SCAN relaxed the structures, at its own lattice. The values in HSE06 and a dielectric-dependent r²SCAN hybrid (15.1% exact exchange, which is 1/ε∞ in r²SCAN) are single points on those. Each supercell's energy follows our DFT code's search for lower electronic states, magnetic ones included. The reference is a perfect supercell of 896 atoms with the same length along the line. Forces are under 0.02 eV/Å, at the k-point (¼, ¼, ¼). Charged cells have Kumagai and Oba's correction, with r²SCAN's static permittivity (a mean of 10.0), and the two cells are aligned by the potential at the atoms farthest from the cores. A charge counts only where our own test finds its carriers bound to the defect, and not spread through the cell or along a core. A carrier that only a hybrid's own relaxation would trap is missed.", "search": "At the core the learned potential PET-MAD made 64 relaxations, from unlike sites and from random leaps. At each charge of the main search another learned potential relaxed 44 starts. DFT relaxed 15 structures: the lowest of those and some sites picked for their strain or bonding, and at other charges its own lowest and some with a bond opened. The perfect crystal was searched likewise, with 6 in DFT.", "known_errors": "This kind of calculation missed its small check against measurements. In Si, r²SCAN binds neutral O 44% and neutral B 90% more strongly than measured, and neutral Au 53% more weakly, though measurements average over sites. A weaker check of sites, mostly against images of nitride alloys, passed with 9 of 10: in eight cases in GaN, AlN and diamond (four from one experiment) r²SCAN puts the solute on the observed side of the core, as its size alone would, and in GaN it picks the dislocation that gathers more Al, but not the one that gathers more Mg. Binding energies in other hosts, and the charge levels, are unchecked. In 15 repeats, a cell with 1.8 times the atoms changed r²SCAN's binding by 0.025 eV (3%) on average, and by up to 0.08 eV (20%) for a charged dopant in GaAs. In 5, a longer line changed it by 0.016 eV (1%) on average. In 29 random cases, two searches from different seeds, one twice as wide and neither with exchanges of atoms, gave main values within 0.05 eV in 25. For a vacancy and an interstitial in SiC they differed by 0.6 and 0.7 eV (19 and 66%). In 6 cases the energy at some charge differed by over 0.1 eV, so the other charges and the levels are less sure. On 67 bindings in 14 semiconductors, r²SCAN in VASP differed by 0.024 eV (2%) on average, and at most by 0.18 eV (43%), for Cu in InP. That leaves out five in which VASP ended in another spin state, and those in which it gave no value. In 58 tests of r²SCAN, PBEsol and RPBE on small cells, these settings gave forces within 0.5% of those at 600 eV with the default cores.", "charge": {"at_the_core": -1, "in_the_perfect_crystal": -1}, "binding_energy_eV": {"r²SCAN": 0.49, "HSE06": 0.49, "dielectric-dependent r²SCAN hybrid": 0.51}, "agreement": "All find attraction. They span 0.02 eV, or 4% of their mean size.", "by_charge": {"+1": {"r²SCAN at the core": "leaves holes in a band", "r²SCAN in the perfect crystal": "leaves holes in a band"}, "0": {"r²SCAN at the core": "leaves holes in a band", "r²SCAN in the perfect crystal": "leaves holes in a band"}, "−1": {"r²SCAN at the core": "4 C at 1.99–2.07 Å, 0.0 μB", "r²SCAN in the perfect crystal": "4 C at 1.97–1.98 Å, 0.0 μB", "binding_eV": {"r²SCAN": 0.49, "HSE06": 0.49}}}, "charge_levels": {"about": "Transitions between the charges that count, in eV above the perfect crystal's valence edge, so with no shallow, hydrogen-like ones. HSE06 has only the charges that r²SCAN makes stable in or near its gap, at the core or in the crystal. The core's are given only within the window in which the clean core stays neutral, as judged by the clean array's bands and by opening a bond to trap two carriers.", "r²SCAN": {"crystal's_gap": 2.61, "in_the_perfect_crystal": "none found", "window": [0.48, 2.4], "at_the_core": "none found", "binding_eV_with_the_Fermi_level_at_the_window's_ends": [0.49, 0.49]}, "HSE06": {"crystal's_gap": 3.14, "in_the_perfect_crystal": "none found", "window": [0.49, 2.91], "at_the_core": "none found", "binding_eV_with_the_Fermi_level_at_the_window's_ends": [0.49, 0.49]}}, "by_place": {"about": "r²SCAN's binding at each unlike place that it relaxed, with the charge −1 there and in the perfect crystal. The crystal has hexagonal and cubic sites, and the reference is the lower, so a place of the other sort includes their difference.", "columns": ["x from the core's middle (Å)", "y", "the clean site's volume (% over the crystal's)", "nearest atoms", "binding (eV)"], "rows": [[1.8, 3.1, 6.5, "4 C at 1.99–2.07 Å", 0.49], [-0.9, 3.1, 5.3, "4 C at 1.96–2.06 Å", 0.41], [2.9, 0.6, 7.4, "4 C at 1.93–2.07 Å", 0.34], [0.5, 0.6, 5.9, "4 C at 1.93–2.10 Å", 0.24], [6.2, -9.4, 0.2, "4 C at 1.97 Å", -0.07, "between the dislocations"], [2.6, -1.9, -5.8, "4 C at 1.93–1.98 Å", -0.36]]}, "structures_in_r²SCAN": {"about": "Of the main states. Atoms are given in Å from the guest, with z along the line, and at the core y normal to (0001). The crystal's nearest neighbours are 1.89 Å apart. A Löwdin charge depends on its basis, and suits only a comparison of the two places.", "clean_core": {"period_ang": 6.16, "in_6.16_ang_of_line": {"rings_of_3_4_5_or_7_atoms": {"5": 4, "7": 8}, "atoms_without_their_four_usual_neighbours": {"C bonded to 1 C and 3 Si": 4}}, "shortest_and_longest_bonds_ang": {"Si–C": [1.82, 2.0], "C–C": [1.68, 1.69]}, "least_and_greatest_bond_angle_deg": [92, 136]}, "at_the_core": {"ang_from_the_core's_middle": 3.6, "side": "away from the extra half-plane (stretched)", "clean_site's_Voronoi_volume_percent_over_the_crystal's": 6.5, "clean_site's_neighbours": {"C": 4}, "electron's_potential_energy_at_the_clean_site_over_the_far_atoms'_eV": -0.34, "nearest_atoms": "4 C at 1.99–2.07 Å", "ang_off_its_site": 0.02, "host_atoms_that_moved_over_0.3_bonds": 0, "Lowdin_charge_e": 0.83, "moment_added_to_the_cell_muB": 0.0, "charge_correction_eV": 0.07, "atoms": ["Al 0.00 0.00 0.00", "C 1.05 -0.57 -1.59", "C 1.08 -0.57 1.61", "C -0.01 2.04 0.00", "C -1.97 -0.62 -0.11", "Si 1.16 -2.43 -1.43", "Si 0.11 0.08 3.06", "Si 0.10 0.08 -3.08", "Si -2.72 0.04 1.47", "Si -0.90 2.62 -1.53", "Si -0.90 2.62 1.52", "Si 2.78 0.11 -1.53", "Si 1.77 2.63 0.01", "Si -2.75 0.04 -1.63", "Si 2.80 0.12 1.56", "Si 1.33 -2.43 1.63", "C 0.36 -3.19 0.23"]}, "in_the_perfect_crystal": {"nearest_atoms": "4 C at 1.97–1.98 Å", "ang_off_its_site": 0.0, "host_atoms_that_moved_over_0.3_bonds": 0, "Lowdin_charge_e": 0.83, "moment_added_to_the_cell_muB": 0.0, "charge_correction_eV": 0.07, "atoms": ["Al 0.00 0.00 0.00", "C -0.93 -0.66 1.61", "C -0.93 -0.66 -1.61", "C 1.86 -0.66 0.00", "C 0.00 1.98 0.00", "Si -0.02 -0.01 -3.07", "Si -0.02 -0.01 3.07", "Si 2.67 -0.01 -1.53", "Si -2.66 -0.01 -1.55", "Si 2.67 -0.01 1.53", "Si -2.66 -0.01 1.55", "Si 1.76 2.52 0.00", "Si -0.88 2.52 -1.53", "Si -0.88 2.52 1.53", "Si 1.79 -2.51 0.00", "Si -0.90 -2.51 -1.55", "Si -0.90 -2.51 1.55"]}}, "run_times": ["r²SCAN relaxation of the host alone in the dipole's cell, with a search for lower electronic states, in our DFT code (896 atoms): 516 s on 32 vCPUs (AMD EPYC).", "a search of a defect's sites and shapes, with the learned potential PET-MAD, 2 runs (896 atoms): 149 to 162 s each on 16 vCPUs (Intel Xeon).", "r²SCAN relaxation of the defect in the dipole's cell, with a search for lower electronic states, in our DFT code, 15 runs (896 atoms): 592 to 5,547 s each on 32 vCPUs (AMD EPYC, Intel Xeon).", "relaxations with a learned potential, and not DFT, 6 runs (896 atoms): 6 to 15 s each on one shared H100.", "HSE06 single point of the defect in the dipole's cell, with a search for lower electronic states, in our DFT code (896 atoms): 66 s on one H200.", "HSE06 single point of the host alone in the dipole's cell, with a search for lower electronic states, in our DFT code (896 atoms): 58 s on one H200.", "r²SCAN relaxation of carriers that the clean core traps, in the dipole's cell, with a search for lower electronic states, in our DFT code, 2 runs (896 atoms): 707 to 1,144 s each on 32 vCPUs (AMD EPYC).", "HSE06 single point of carriers that the clean core traps, in the dipole's cell, with a search for lower electronic states, in our DFT code (896 atoms): 91 s on one H200.", "dielectric-dependent r²SCAN hybrid single point of the defect in the dipole's cell, with a search for lower electronic states, in our DFT code (896 atoms): 90 s on one H100.", "dielectric-dependent r²SCAN hybrid single point of the host alone in the dipole's cell, with a search for lower electronic states, in our DFT code (896 atoms): 86 s on one H100.", "r²SCAN relaxation of the host alone in the perfect supercell, with a search for lower electronic states, in our DFT code (896 atoms): 455 s on 32 vCPUs (AMD EPYC).", "r²SCAN relaxation of the defect in the perfect supercell, with a search for lower electronic states, in our DFT code, 6 runs (896 atoms): 546 to 1,574 s each on 32 vCPUs (AMD EPYC, Intel Xeon).", "HSE06 single point of the defect in the perfect supercell, with a search for lower electronic states, in our DFT code (896 atoms): 64 s on one H200.", "HSE06 single point of the host alone in the perfect supercell, with a search for lower electronic states, in our DFT code (896 atoms): 61 s on one H200.", "dielectric-dependent r²SCAN hybrid single point of the defect in the perfect supercell, with a search for lower electronic states, in our DFT code (896 atoms): 81 s on one H200.", "dielectric-dependent r²SCAN hybrid single point of the host alone in the perfect supercell, with a search for lower electronic states, in our DFT code (896 atoms): 88 s on one H100."]}